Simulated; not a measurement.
{"formula": "URu2Si2", "space_group": "I4/mmm", "property": "relaxed structure and ground state", "method": {"name": "optB86b-vdW", "program": "VASP 6.6.1", "in_general": "The crystal is relaxed with density functional theory in VASP, a plane-wave PAW code, using optB86b-vdW, a nonlocal van der Waals functional, with spin. DFT starts from a learned potential's guess (PET-MAD or PET-OMat) where that lies near the starting structure, and from the starting structure too where the guess goes far. A few collinear magnetic orders are tried wherever a moment survives, and the relaxation keeps the starting symmetry unless such an order lowers it. All this is at 0 K, for perfectly ordered crystals, without zero-point energy, spin–orbit coupling or a Hubbard U. VASP gives the energies, forces and stresses, and our own optimiser moves the atoms and the cell, with the stress corrected for the finite cutoff.", "caveats": ["The moments on uranium are the spins alone, without the orbital moment, which opposes the spin and is usually as large or larger. The real moments on uranium, and their order, may be quite different, and in many such metals they vanish.", "Spin–orbit coupling, which is left out, splits the 5f bands of uranium, and DFT can miss strong correlation in them, so the real states at the Fermi level may be quite different.", "A partly filled f shell can have several states, which VASP didn't search, so this one may not be the lowest. We haven't tested this functional against measurements on such crystals."]}, "notes": ["The moments on uranium are the spins alone, without the orbital moment, which opposes the spin and is usually as large or larger. The real moments on uranium, and their order, may be quite different, and in many such metals they vanish.", "Uranium has no stable isotope, so this crystal is radioactive.", "A partly filled f shell can have several states, which VASP didn't search, so this one may not be the lowest. We haven't tested this functional against measurements on such crystals."], "structure": {"cell": {"a": 4.134, "c": 9.514}, "sites": [["U", "2a", 0, 0, 0], ["Ru", "4d", 0, 0.5, 0.25], ["Si", "4e", 0, 0, 0.3739]], "relaxed_in": "optB86b-vdW", "starting_structure": "a measured one from the Crystallography Open Database", "before_relaxation": {"space_group": "I4/mmm", "cell": {"a": 4.13, "c": 9.6}, "sites": [["U", "2a", 0, 0, 0], ["Ru", "4d", 0, 0.5, 0.25], ["Si", "4e", 0, 0, 0.371]]}}, "values": {"volume_Å3_per_atom": 16.26, "density_g_per_cm3": 10.14, "formation_energy_eV_per_atom": -0.631, "band_gap_eV": 0.0, "magnetic_order": "antiferromagnetic", "net_spin_moment_μB_per_formula_unit": 0.0, "largest_atomic_spin_moment_μB": 1.77}, "measured": ["Measured at an unlisted temperature: a = 4.130 Å and c = 9.600 Å (Burlet et al., Journal of Magnetism and Magnetic Materials 108, 202, 1992; COD 1539916). The relaxed volume is 0.7% smaller. In the measured cell, the relaxed fractional coordinates put every atom within 0.03 Å of its measured place."], "notes_on_the_results": {"notes": ["Relaxed URu₂Si₂: space group I4/mmm, 5 atoms in the primitive cell, 16.26 Å³ per atom, 10.14 g/cm³", "Neighbours: U has 8 Ru at 3.15 Å and 8 Si at 3.16 Å [2 more Si at 3.56 Å]. Ru has 4 Si at 2.38 Å, 4 Ru at 2.92 Å and 4 U at 3.15 Å. Si has 4 Ru at 2.38 Å, 1 Si at 2.40 Å and 4 U at 3.16 Å [1 more U at 3.56 Å].", "Formation energy: −0.631 eV per atom, from α-U (space group Cmcm), hcp Ru (space group P6_3/mmc) and Si (space group Fd-3m).", "Magnetism: antiferromagnetic, with no net moment. Spins are opposed in all of the U–U pairs at 4.13 Å and in half at 5.58 Å. The spins form alternating (110) layers, 2.9 Å apart. The moments within atomic spheres, whose radii are about 0.4 of each atom's shortest bond and so grow with it, are U ±1.77 μB.", "This is the lowest state found from five collinear starts. On the structure relaxed from parallel spins, rougher runs with fewer k-points give the states these energies in meV per U, by the share of U–U pairs that are opposed: this order (all at 4.13 Å and half at 5.58 Å), −15.8; parallel, 0; half at 4.13 Å and half at 5.58 Å, +6.3; none at 4.13 Å and all at 5.58 Å, +93. With each relaxed and with the full k-points, this state lies 14.0 meV per U below parallel spins. The list leaves out the state without moments, which lies at +132.", "Band gap (optB86b-vdW): none, so it is a metal. The density of states at the Fermi level, averaged over about 0.1 eV, is 0.96 per eV per atom. Spin–orbit coupling, which is left out, splits the 5f bands of uranium, and DFT can miss strong correlation in them, so the real states at the Fermi level may be quite different."]}, "run_times": {"this_calculation": ["VASP, optB86b-vdW single point, 11 runs: from 66 s (5 atoms, 288 k-points, light settings) to 17 min (10 atoms, 300 k-points, spin-polarised) on 16 vCPUs, summing to 51 min.", "The learned potential PET-OMat, finite-difference Hessian to precondition DFT's relaxation, 3 runs: from 8 s to 9 s (both of those: 5 atoms) on 4 vCPUs (Intel Xeon), summing to 25 s.", "VASP, optB86b-vdW relaxation, 3 runs (spin-polarised, 3 steps): from 2.4 min (5 atoms, 245 k-points) to 10 min (10 atoms, 128 k-points) on 16 vCPUs (AMD EPYC), summing to 17 min.", "VASP, optB86b-vdW single point with band energies, 2 runs (10 atoms, 300 k-points, bands at 136 k-points, spin-polarised): 16 to 30 min each on 16 vCPUs (AMD EPYC).", "Together these used 31 vCPU-hours."]}}